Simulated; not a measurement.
{"formula": "Ba6In2O", "space_group": "Fm-3m", "property": "plasma frequency and Fermi velocity", "method": {"name": "r²SCAN", "program": "The DFT code and BoltzTraP2 26.3.1", "known_error": "In our tests on 28 metals, its plasma frequencies missed the measured ones by 13% in the median and were mostly too high, most of all in the magnets Fe and FeSn, at 1.7 and 2.6 times the measured."}, "notes": ["BoltzTraP2 interpolated the bands from 364 irreducible k-points. The sums over the Fermi surface are at 300 K, without spin–orbit coupling. The plasma frequency is Drude's, unscreened. All electrons are taken to have one mean free path λ, which isn't calculated. Correlations that make electrons heavier are left out.", "These are the figures of the magnetic order that is given, and can change much with that order.", "The remaining notes are on the crystal's structure and ground state.", "r²SCAN can give a metal moments that are too large, or that the real one lacks, and can choose the wrong order."], "caution": "The crystal's structure or ground state is in some doubt; see the notes after the results.", "values": {"plasma_frequency_eV": 2.01, "rms_fermi_velocity_1e5_m_per_s": 2.36, "resistivity_times_mean_free_path_1e-16_ohm_m2": 30.8, "spin_polarisation_of_current_percent": 37}, "structure": {"cell": {"a": 11.235}, "sites": [["Ba", "24e", 0.24, 0, 0], ["In", "8c", 0.25, 0.25, 0.25], ["O", "4a", 0, 0, 0]], "relaxed_in": "r²SCAN", "starting_structure": "a calculated one from the Alexandria database"}, "ground_state": {"method": "r²SCAN", "program": "dft", "energy_above_hull_meV_per_atom": 57, "magnetic_order": "ferromagnetic", "kind_of_order_is_decided_in_this_method": false}, "notes_on_the_results": {"notes": ["The mean plasma frequency is 1.67 eV for the majority spin and 1.13 eV for the minority spin, which add in squares. In these sums the two spins have 0.75 and 0.34 states per eV and atom, with root-mean-square velocities of 2.36 and 2.36 × 10⁵ m/s. With one relaxation time, the current's spin polarisation is 37%, in favour of the majority spin.", "The remaining notes are on the crystal's structure and ground state.", "Another structure of this formula, one from Alexandria in space group P2_1/c, lies 32 meV per atom below the crystal.", "The magnetic order is undecided, since no order with opposed spins was tried."]}, "run_times": {"this_property": ["r²SCAN single point with band energies, 9 runs (9 atoms, 7×7×7 k-mesh, spin-polarised): from 15 s (bands at 16 k-points) to 47 s (bands at 320 k-points) on 16 vCPUs (AMD EPYC), summing to 4.9 min.", "BoltzTraP2, band interpolation and Boltzmann transport, 5 runs (9 atoms, 23 bands): from 4 s (16 irreducible k-points) to 13 s (364 irreducible k-points) on 4 vCPUs (AMD EPYC), summing to 33 s.", "Together these used 81 vCPU-minutes."]}}